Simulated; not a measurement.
{"film": "amorphous In–Ga–Zn oxide (In:Ga:Zn = 2:3:1)", "defect": "an added H₂ molecule", "series": "H₂ molecules in amorphous In–Ga–Zn oxide (In:Ga:Zn = 2:3:1), from site to site", "method": "Plane-wave PAW DFT in our DFT code, at the one k-point (¼, ¼, ¼) and at the film's own fixed lattice. r²SCAN found the structures, with the middle of a smooth cutoff at 330 eV in the searches and then at 540 eV. HSE06, DD-PBE0 and HISS are single points at those structures, at 510 eV. DD-PBE0 has 1/ε∞ = 0.282 of exact exchange, by the film's calculated ε∞, and HISS is a double range-separated hybrid. An even number of electrons was relaxed without spin, and then tested for a lower magnetic state in r²SCAN, but in the hybrids only at saddles with a narrow gap. \"HSE06, relaxed\" is no single point, but has each structure converged again in HSE06. At each charge DFT relaxed starting structures about the site, and for a full shell that stayed there a learned potential proposed more. The lowest form at the site was taken, which needn't be the lowest in the cell. Where hops were searched, it then settled, step by step, into any lower minimum that it reaches with its electrons kept, either over less than 0.2 eV or, if that minimum is no hop away, by a way no higher than its lowest hop. Values are for the settled form unless they say otherwise. Only intact H₂ was searched, and a split pair may lie lower. Its turning is treated as a harmonic vibration, which is crude in a wide void. A formation energy has the Fermi level at the conduction edge, counts O from ½O₂ and H from ½H₂ at rest, and has Kumagai and Oba's correction for a charge's images. A level (q/q′) is the Fermi level at which those charges tie. Levels are counted from the same method's conduction edge in the perfect cell, with its atoms at rest, so a negative one is in the gap and a positive one in the band. That edge is at Γ, from a 2×2×2 mesh. Electrons that spread over more than a quarter of the atoms are the band's, and give no value. Atoms' shares and charges, lengths and harmonic wavenumbers are r²SCAN's. A free energy adds the ideal gas and three modes for each atom that comes or goes, and no other change in the film's vibrations or edges. To see whether the glass itself had relaxed, each full shell's form was undone, with any missing O put back in the best of up to 25 holes. A form one hop away wasn't, and may include such a gain. It's the end of one of the lowest few hops, and others may end lower. In, Ga and Zn count as bonded to O within 2.65, 2.35 and 2.5 Å, and to H within 2.45, 2.2 and 2.25. A bond to O is broken or made if it passes that by 0.15 Å on both sides. Coordinates are in Å from the O, the vacant site, the H or the middle of two H.", "film's_making": "The film is modelled by 8 cubic, periodic and stoichiometric cells of 174 atoms, with no surface and no hydrogen of their own. A learned potential cooled each from a melt, at 10 K/ps from 1,900 to 700 K, at no pressure. r²SCAN relaxed the cells to zero pressure, though a cube keeps a shear stress of about 1 GPa, and aged them: it put a vacancy (neutral, and +2) or a proton at each O, or a hydride beside each metal atom, relaxed, undid that and relaxed again, and kept any form that was over 0.04 eV lower with no O–O or metal–metal bond. A wider search can still find lower ones. A sputtered or ALD film isn't made so, and its structure may differ.", "known_errors": "At 34 sites r²SCAN's search was repeated with twice the effort and another seed. Of their 60 forms, 49 kept their energy within 0.05 eV. Seven came out lower, by up to 0.4 eV (about 30% of r²SCAN's gap), and four higher, by up to 0.75. Forms in five compositions were relaxed again in cells eight times as large, in r²SCAN at the lower cutoff and with no new search. Some bare vacancies then gave their electrons to the band, and fell by 0.4 to 1.5 eV (30% of r²SCAN's gap or more), so the small cell can hold forms that a film wouldn't. They were all three neutral ones whose filled level lay within 0.3 eV of the conduction edge, three of 13 from there to 0.7, and seven of nine at +1 within 0.6, but none of 13 deeper forms. With electrons kept at the defect, 39 levels moved by 0.05 eV (root mean square; 4% of that gap), and 81 formation energies by 0.06, but 20 others, in which more than five atoms move over 0.5 Å, by 0.18 (15%). At the same structures, 16 r²SCAN levels differed in VASP by 0.04 eV, and 40 formation energies by 0.07 (root mean squares; 3 and 5% of the gap). From each method's conduction edge, 29 levels lay on average 0.57 eV higher in r²SCAN than in the RPA with G₀W₀'s edge, and 0.40 higher in HSE06 (19 and 14% of G₀W₀'s gap). DD-PBE0's and HISS's differed from the RPA's by 2 and 5% of it (root mean squares), though their gaps are 17% wider.", "lab_check": "We found no measured energy of H₂ in such a film, so that is unchecked. In crystalline ZnO, r²SCAN's harmonic H–H stretch was 1.4% under the one that measured lines imply.", "cell": {"atoms": "In24 Ga36 Zn12 O102", "side_Å": 13.03, "film's_density_g/cm³": 5.81}, "site": "cell 1, site 120, an O that was chosen beside its cell's widest void", "cell's_gap_eV": {"r²SCAN": 1.36, "HSE06": 2.52, "DD-PBE0": 3.54, "HISS": 3.45, "HSE06, relaxed": 2.57}, "charges": [{"charge": "0", "starting_structures": "33, of which 4 went to another place or bonding", "hydrogen_is": "H₂", "hydrogen": [{"nearest_O_Å": 2.089, "other_H_Å": 0.747, "Bader_charge_e": 0.07}, {"nearest_O_Å": 2.508, "other_H_Å": 0.747, "Bader_charge_e": -0.09}], "from_the_chosen_site_Å": 2.6, "film's_change": {"furthest_move": "O by 0.19 Å"}, "atoms_within_3.5_Å_xyz": "H -0.07 -0.36 -0.09; H 0.07 0.36 0.09; O -0.37 -2.11 -1.18; Zn -1.04 1.52 1.77; O -0.67 0.68 -2.55; O -0.27 -0.01 2.73; O 2.30 -0.22 1.49; O -1.66 2.28 0.01; Ga -2.06 1.29 -1.51; O 0.76 2.53 1.13; O 2.07 0.33 -1.97; Ga -0.62 -1.20 -2.69; Ga 2.33 1.58 1.38; Ga 0.97 1.64 -2.50; O -1.22 -2.66 1.45; O -3.11 -0.17 -1.05; O -2.74 0.28 1.92; Ga 1.32 -0.91 2.98; Ga -1.60 -1.31 2.73; Ga -1.58 -3.05 -0.27", "H's_wavenumbers_cm⁻¹": [4289, 577, 537, 416, 378, 309], "formation_energy_eV": {"r²SCAN": 0.21, "HSE06": 0.32, "DD-PBE0": 0.31, "HISS": 0.26, "HSE06, relaxed": 0.32}, "to_add_for_a_free_energy_eV": {"for its H, against 0.05 bar of H₂": {"100 °C": 0.61, "250 °C": 0.82, "400 °C": 1.02}}}], "note_on_the_runs": "A run of rough relaxations has up to four, with the time of all and the steps of the longest.", "run_times": ["rough r²SCAN relaxations of a search, in our DFT code, 10 runs (174 to 176 atoms): 33 to 474 s each on 8 vCPUs (AMD EPYC).", "relaxations with a learned potential, and not DFT (176 atoms): 6 s on one shared H100.", "r²SCAN relaxation and single point, in our DFT code (176 atoms): 201 s on 8 vCPUs (AMD EPYC).", "single points in HSE06, DD-PBE0, HISS, with the search for lower states, in our DFT code (176 atoms): 41 s on one H100.", "HSE06 relaxation and single point, in our DFT code (176 atoms): 27 s on one H100.", "r²SCAN force constants by finite differences, in our DFT code (176 atoms): 1,679 s on 8 vCPUs (Intel Xeon).", "the molecule H₂ in each method, in our DFT code (2 atoms): 59 s on one H200.", "rough r²SCAN relaxations of a search, in our DFT code (174 atoms): 13 s on one H200.", "r²SCAN relaxation and single point, in our DFT code (174 atoms): 17 s on one H200.", "single points in HSE06, DD-PBE0, HISS, with the search for lower states, in our DFT code (174 atoms): 57 s on one H200.", "HSE06 relaxation and single point, in our DFT code (174 atoms): 25 s on one H200.", "single points in r²SCAN, HSE06, DD-PBE0, HISS, with the search for lower states, in our DFT code (174 atoms): 138 s on one H200.", "single points in HSE06, with the search for lower states, in our DFT code (174 atoms): 40 s on one H200."]}